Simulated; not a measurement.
{"formula": "YBi2Cu2O4Se2", "space_group": "I4/mmm", "property": "surface energy and work function", "of": {"face": "(0 0 1)", "terminations": ["Se, with 2 Cu at 1.50 Å beneath it as cut", "Bi, with 2 O at 1.11 Å beneath it as cut"]}, "method": {"name": "r²SCAN on a slab", "program": "dft", "known_error": "In our r²SCAN tests, work functions were 0.2 eV too low on average and up to 0.7 (37 faces of 16 crystals), and five elements' mean surface energies within 21% of measurement; compounds' are untested."}, "notes": ["The surface stress is rough: in our test on one face of a metal, it went from 0.8 to 1.9 N/m with the mesh and the thickness.", "Layers, chains or molecules can stay where the learned potential left them, with forces under the limit, so the outer atoms' moves are unsure.", "The cut breaks only long contacts, 26.8 Bi–Se (3.52 Å) per nm², for the two new faces together.", "The slab's two sides differ, so its energy and stress are their means, and any pair of numbers is in the order of the terminations.", "The slab is bare and stoichiometric. A learned potential (PET-OMat) chose its cut and starting positions, from which r²SCAN relaxed it, with its middle held. A reconstruction may have been missed, and no other thickness was tried.", "The values leave out spin–orbit coupling."], "structure": {"cell": {"a": 3.865, "c": 24.869}, "sites": [["Y", "2a", 0, 0, 0], ["Bi", "4e", 0, 0, 0.3998], ["Cu", "4d", 0, 0.5, 0.25], ["O", "8g", 0, 0.5, 0.0555], ["Se", "4e", 0, 0, 0.1896]], "relaxed_in": "r²SCAN", "starting_structure": "a measured one from the Crystallography Open Database", "slab": {"atoms": 11, "thickness_A": 12.4, "surface_cell": {"a": 3.86, "b": 3.86, "gamma": 90.0}}}, "values": {"mean_surface_energy_J_per_m2": 0.59, "work_function_eV": [5.86, 2.43], "mean_tensile_surface_stress_averaged_over_directions_N_per_m": -0.8, "outer_atoms_move_out_from_slab_middle_A": [{"Se": -0.19}, {"Bi": -0.08}]}, "ground_state": {"method": "r²SCAN", "program": "dft", "energy_above_hull_meV_per_atom": 0, "magnetic_order": "none"}, "notes_on_the_results": {"notes": ["The remaining notes are on the crystal's structure and ground state.", "The ground state's Fermi level lies about 0.4 eV below a gap of about 0.5 eV, with 1 hole between them for every 11 atoms."]}, "run_times": {"this_property": ["The learned potential PET-OMat, first guess at the structure, which DFT may not use (11 atoms): 8 s on 4 vCPUs (AMD EPYC).", "The learned potential PET-OMat, screening and relaxations of candidate slabs, 3 runs (at most 112 atoms): from 27 s (1 face) to 8.7 min (14 faces) on 16 vCPUs, summing to 10 min.", "r²SCAN relaxation in a fixed cell, 3 runs (cell with vacuum): from 10 s (11 atoms, 100 k-points, 5 steps) to 87 s (44 atoms, 30 k-points, 6 steps) on 16 vCPUs (AMD EPYC), summing to 2.9 min.", "r²SCAN single point, 5 runs: from 27 s (11 atoms, 1,176 k-points) to 88 s (11 atoms, 1,232 k-points) on 16 vCPUs (AMD EPYC), summing to 4.9 min.", "r²SCAN single point (11 atoms, 196 k-points, cell with vacuum): 36 s on 4 vCPUs (AMD EPYC).", "Together these used 4.8 vCPU-hours.", "These runs were for 3 cuts of its faces together."]}}